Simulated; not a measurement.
{"material": "amorphous SiO₂/largely crystalline HfO₂ with an oxide layer of 75% Sr and 25% Te", "family": "dipole layers between amorphous silica and largely crystalline hafnia", "design": {"dopant": "Te", "codopant": "Sr", "share": 75}, "added_cations_1e14_per_cm2": {"Sr": 5.44, "Te": 1.81}, "method": "Learned potentials made this structure. NEP89 quenched the two films, and PET-MAD relaxed them, and then, with every mass set to 25 u, melted the middle of the stack at 5000 K, held it at 3200 K for 4.5 ps, cooled it to 1400 K in 9 ps and then to 100 K, and relaxed it. r²SCAN at 500 eV (PAW, Γ point, dipole correction) then relaxed it for up to 12 steps, towards 0.12 eV/Å. Atoms tagged 0 stayed where the potentials put them, and those tagged 2 moved as one body. The undoped stacks' and crystalline oxides' values were calculated beforehand in the DFT code, with the same PAW files. A threshold shift is the vacuum step of a blank, which is the same stack with a layer of HfO₂, less this stack's.", "check_against_measurements": "This method missed its check: for six elements, differences between mean shifts were 0.32 V off, where 0.25 was allowed and predicting no change gives 0.44. That supports a large change's direction, and not its size. The other quantities are unchecked. Measured with Sr alone, in other stacks: the most negative of five caps of unknown dose (Kirsch et al., Applied Physics Letters, 2008), whose shifts were 0.25 to 0.6 V in size (Sivasubramani et al., VLSI Symposium 2007). No measured shift was compared for Te.", "limits": "There is no silicon channel, gate metal or fixed charge, and the layer was put at the interface by hand. The potentials have no explicit long-range electrostatics. PET-MAD's energies favour large dipoles more than r²SCAN's do, so it probably exaggerates differences between layers. The slab's free faces can set its gap. The melt's height is fixed by an assumed volume for each oxide, which the added thickness mostly repeats.", "note": "This is one small glass. Its step scatters from glass to glass by 0.6 to 1.2 V, depending on the layer, so only the mean of many is a prediction. A state's shares are as the DFT code divides it among the atoms, and another division would give other shares.", "zero_of_the_shifts": "The blank only adds HfO₂ to HfO₂, which should shift nothing, yet its vacuum step lies 0.26 ± 0.05 V from that of the stack with no layer, for an unknown cause. So the zero of these shifts is unsure by about that much, and those from the blank were mostly more negative than the measured ones.", "threshold_shift_of_all_cells_V": {"mean": -1.175, "standard_error": 0.09, "cells": 128, "mean_from_the_stack_with_no_layer": -0.911}, "r2SCAN": {"vacuum_step_hafnia_less_silica_eV": -0.549, "slab_gap_eV": 3.846, "highest_filled_state_shares": {"O": 0.94, "Si": 0.0, "Hf": 0.05, "Te": 0.0, "Sr": 0.01}, "lowest_empty_state_shares": {"O": 0.44, "Si": 0.01, "Hf": 0.08, "Te": 0.44, "Sr": 0.03}, "threshold_shift_V": -0.741, "largest_force_left_eV_per_angstrom": 0.117, "dopants": {"Sr": {"effective_coordination_number": 5.18, "oxygen_bond_angstrom": 2.565, "share_of_its_oxygens_on_Si": 0.42, "share_of_its_oxygens_on_Hf": 0.65}, "Te": {"effective_coordination_number": 3.66, "oxygen_bond_angstrom": 1.955, "share_of_its_oxygens_on_Si": 0.0, "share_of_its_oxygens_on_Hf": 1.0}}, "Si_O_Si_bridges": 44, "oxygens_on_one_Si": 9, "O_O_bonds": 0}, "structure_from_the_learned_potentials": {"cell_angstrom": [10.5, 10.5, 29.0], "elements": "O O O Si O Si Si Si Si O O O Si O O Si O O Si O Si O O Si O Si O Si O Si O O O O O Si O O Si O Si O O O O O O Si O O O O O O O Si O Si Si Si Si O Si O O O O O Si O O O O Hf O Hf Hf O O O O O O O O O Hf Hf O O O Hf O Hf O O O O Hf O Hf O O O Hf O Hf Hf O O O O Hf Hf Hf O Hf Hf O Hf O O O Hf Hf Hf O O O Hf O Hf O O O O O O O O Hf O O O Te Sr Te O O O O Sr Sr O Sr O Sr O O Sr O O", "tags": "101001111001011111000011000010001111110101010010000100011110101101010100221221221222211121211122222122112111212212211112111122121221112121111222111111111111111111", "positions_angstrom": [[3.092, 5.506, 9.577], [8.64, 5.703, 7.412], [2.105, 9.838, 9.16], [5.654, 4.928, 6.602], [6.681, 10.021, 8.711], [6.142, 1.036, 9.005], [0.59, 2.244, 10.972], [1.604, 3.788, 13.509], [1.684, 4.791, 9.129], [6.353, 4.644, 8.048], [8.553, 8.902, 7.293], [9.458, 2.622, 11.184], [1.719, 0.686, 8.393], [8.884, 9.254, 12.273], [6.301, 6.184, 10.968], [9.922, 9.809, 11.233], [4.9, 0.722, 10.005], [2.988, 7.79, 10.47], [2.967, 1.622, 5.823], [2.766, 3.223, 5.512], [8.082, 9.222, 8.791], [2.188, 3.916, 7.881], [7.628, 7.819, 9.516], [2.18, 9.176, 10.621], [8.873, 7.211, 5.264], [7.969, 4.474, 8.258], [9.904, 9.843, 5.252], [2.728, 4.519, 6.466], [3.155, 4.23, 13.8], [0.227, 0.651, 5.793], [0.451, 7.987, 6.634], [4.494, 1.259, 5.33], [7.128, 3.782, 11.879], [9.25, 9.876, 9.701], [8.383, 4.446, 9.79], [3.485, 7.013, 9.131], [1.316, 1.784, 9.544], [7.667, 1.441, 15.978], [8.563, 2.838, 5.87], [0.714, 8.68, 11.16], [8.208, 5.837, 5.841], [7.185, 2.018, 9.817], [2.876, 1.287, 7.418], [9.049, 4.071, 16.393], [8.455, 3.114, 7.484], [5.592, 3.574, 5.736], [1.487, 2.66, 12.317], [9.53, 8.482, 6.08], [0.432, 0.506, 7.409], [6.58, 5.996, 5.793], [1.726, 0.815, 5.131], [3.191, 10.03, 11.597], [4.114, 5.325, 6.727], [0.811, 6.047, 8.42], [7.326, 1.817, 5.455], [1.151, 2.155, 16.278], [5.613, 8.782, 11.031], [4.839, 10.239, 11.31], [6.145, 7.523, 10.113], [1.43, 6.865, 7.168], [8.014, 3.104, 10.709], [1.761, 5.754, 6.017], [6.79, 5.36, 12.296], [0.825, 4.12, 10.285], [8.563, 4.352, 5.185], [8.1, 6.107, 12.868], [5.712, 1.647, 7.569], [5.065, 7.262, 8.938], [5.797, 2.002, 5.998], [0.317, 0.626, 11.485], [2.737, 7.598, 7.798], [9.898, 2.016, 5.489], [8.107, 2.945, 22.055], [9.58, 9.944, 23.44], [8.054, 6.148, 17.791], [9.582, 2.944, 23.44], [1.743, 8.194, 22.337], [0.621, 7.522, 15.112], [0.376, 4.692, 23.808], [2.856, 6.444, 22.052], [1.337, 2.9, 17.709], [5.577, 6.446, 21.858], [8.435, 1.196, 23.868], [3.184, 4.694, 23.866], [8.105, 6.448, 22.056], [6.828, 4.29, 20.059], [8.172, 4.197, 18.356], [0.204, 6.38, 19.749], [0.376, 8.195, 23.811], [4.696, 10.154, 16.285], [5.576, 9.945, 21.859], [0.801, 8.147, 16.9], [6.465, 1.337, 20.199], [7.718, 8.06, 18.143], [0.33, 2.944, 21.852], [5.624, 1.194, 23.815], [2.858, 2.945, 22.052], [8.436, 8.197, 23.869], [4.33, 2.943, 23.442], [4.366, 8.418, 14.252], [6.993, 1.196, 22.344], [3.183, 1.195, 23.865], [1.154, 3.097, 14.935], [1.081, 9.974, 17.988], [6.995, 4.695, 22.342], [9.122, 0.06, 19.436], [5.002, 7.923, 16.07], [0.304, 9.757, 19.841], [0.327, 9.943, 21.853], [6.996, 3.93, 14.864], [0.328, 6.445, 21.853], [8.436, 4.697, 23.868], [5.72, 9.908, 19.594], [6.991, 8.196, 22.345], [1.745, 4.693, 22.337], [1.283, 1.184, 20.176], [3.102, 10.302, 17.687], [5.733, 1.326, 16.749], [2.888, 8.388, 16.946], [4.327, 9.944, 23.443], [1.53, 8.049, 20.251], [9.249, 2.443, 18.558], [9.608, 4.681, 19.656], [4.934, 4.335, 14.804], [1.744, 1.195, 22.336], [9.581, 6.445, 23.44], [6.966, 8.451, 20.137], [5.625, 4.694, 23.812], [6.961, 7.916, 15.753], [4.328, 6.443, 23.442], [5.579, 2.944, 21.858], [8.937, 0.52, 17.557], [6.412, 3.001, 17.94], [3.81, 9.466, 19.424], [3.183, 8.194, 23.864], [4.468, 5.92, 15.899], [0.375, 1.195, 23.808], [9.28, 9.009, 17.0], [1.02, 6.512, 17.943], [4.784, 2.382, 15.395], [0.525, 3.007, 19.551], [2.855, 9.945, 22.053], [8.104, 9.946, 22.056], [5.623, 8.194, 23.817], [5.475, 2.922, 19.714], [6.842, 8.826, 13.372], [8.576, 2.863, 15.036], [5.473, 0.293, 12.644], [9.544, 7.965, 19.403], [6.984, 10.338, 17.894], [5.603, 8.047, 18.097], [3.547, 0.358, 14.133], [3.586, 7.047, 19.288], [1.623, 4.703, 20.182], [10.024, 6.097, 11.331], [10.168, 1.453, 16.138], [2.609, 6.752, 13.912], [4.549, 1.192, 18.387], [5.511, 5.43, 13.25], [8.857, 6.356, 15.225], [0.756, 5.12, 13.187], [2.296, 1.01, 16.162]]}, "structure_after_r2SCAN": {"cell_angstrom": [10.5, 10.5, 29.0], "elements": "O O O Si O Si Si Si Si O O O Si O O Si O O Si O Si O O Si O Si O Si O Si O O O O O Si O O Si O Si O O O O O O Si O O O O O O O Si O Si Si Si Si O Si O O O O O Si O O O O Hf O Hf Hf O O O O O O O O O Hf Hf O O O Hf O Hf O O O O Hf O Hf O O O Hf O Hf Hf O O O O Hf Hf Hf O Hf Hf O Hf O O O Hf Hf Hf O O O Hf O Hf O O O O O O O O Hf O O O Te Sr Te O O O O Sr Sr O Sr O Sr O O Sr O O", "tags": "101001111001011111000011000010001111110101010010000100011110101101010100221221221222211121211122222122112111212212211112111122121221112121111222111111111111111111", "positions_angstrom": [[3.086, 5.495, 9.57], [8.64, 5.703, 7.412], [2.094, 9.822, 9.134], [5.654, 4.928, 6.602], [6.681, 10.021, 8.711], [6.129, 1.03, 9.002], [0.556, 2.237, 10.954], [1.439, 3.756, 13.493], [1.671, 4.786, 9.13], [6.353, 4.644, 8.048], [8.553, 8.902, 7.293], [9.425, 2.605, 11.168], [1.719, 0.686, 8.393], [8.868, 9.196, 12.231], [6.23, 6.159, 10.914], [9.912, 9.786, 11.217], [4.886, 0.717, 9.995], [2.987, 7.782, 10.45], [2.967, 1.622, 5.823], [2.766, 3.223, 5.512], [8.082, 9.222, 8.791], [2.188, 3.916, 7.881], [7.618, 7.817, 9.517], [2.172, 9.157, 10.594], [8.873, 7.211, 5.264], [7.969, 4.474, 8.258], [9.904, 9.843, 5.252], [2.728, 4.519, 6.466], [2.962, 4.221, 13.845], [0.227, 0.651, 5.793], [0.451, 7.987, 6.634], [4.494, 1.259, 5.33], [7.082, 3.768, 11.853], [9.259, 9.866, 9.682], [8.371, 4.445, 9.791], [3.485, 6.999, 9.121], [1.313, 1.768, 9.547], [7.429, 1.355, 15.877], [8.563, 2.838, 5.87], [0.71, 8.671, 11.143], [8.208, 5.837, 5.841], [7.171, 2.013, 9.804], [2.876, 1.287, 7.418], [8.845, 3.934, 16.349], [8.455, 3.114, 7.484], [5.592, 3.574, 5.736], [1.446, 2.637, 12.297], [9.53, 8.482, 6.08], [0.432, 0.506, 7.409], [6.58, 5.996, 5.793], [1.726, 0.815, 5.131], [3.172, 10.031, 11.554], [4.114, 5.325, 6.727], [0.811, 6.047, 8.42], [7.326, 1.817, 5.455], [0.912, 2.068, 16.193], [5.596, 8.778, 11.007], [4.821, 10.229, 11.297], [6.124, 7.52, 10.088], [1.43, 6.865, 7.168], [7.988, 3.098, 10.698], [1.761, 5.754, 6.017], [6.658, 5.327, 12.259], [0.794, 4.104, 10.266], [8.563, 4.352, 5.185], [7.926, 6.119, 12.864], [5.712, 1.647, 7.569], [5.059, 7.269, 8.899], [5.797, 2.002, 5.998], [0.273, 0.616, 11.475], [2.737, 7.598, 7.798], [9.898, 2.016, 5.489], [7.834, 2.813, 21.962], [9.308, 9.812, 23.346], [7.781, 6.028, 17.714], [9.31, 2.812, 23.346], [1.471, 8.062, 22.243], [0.332, 7.425, 15.052], [0.104, 4.56, 23.714], [2.584, 6.312, 21.958], [1.087, 2.792, 17.633], [5.305, 6.314, 21.764], [8.163, 1.063, 23.775], [2.912, 4.562, 23.772], [7.832, 6.315, 21.962], [6.569, 4.17, 19.986], [7.917, 4.08, 18.292], [-0.028, 6.25, 19.658], [0.103, 8.062, 23.717], [4.469, 10.08, 16.185], [5.304, 9.812, 21.765], [0.544, 8.038, 16.833], [6.171, 1.223, 20.104], [7.488, 7.956, 18.07], [0.057, 2.811, 21.758], [5.352, 1.061, 23.721], [2.586, 2.812, 21.958], [8.163, 8.064, 23.775], [4.058, 2.811, 23.348], [4.21, 8.354, 14.142], [6.721, 1.063, 22.25], [2.911, 1.063, 23.772], [0.901, 3.051, 14.878], [0.84, 9.883, 17.886], [6.723, 4.563, 22.248], [8.879, -0.092, 19.333], [4.82, 7.881, 15.968], [0.07, 9.636, 19.751], [0.055, 9.811, 21.759], [6.838, 3.884, 14.813], [0.055, 6.312, 21.76], [8.164, 4.564, 23.774], [5.448, 9.777, 19.502], [6.719, 8.063, 22.252], [1.473, 4.56, 22.243], [1.025, 1.057, 20.083], [2.851, 10.202, 17.566], [5.506, 1.245, 16.686], [2.627, 8.299, 16.772], [4.055, 9.811, 23.349], [1.284, 7.918, 20.152], [8.994, 2.313, 18.495], [9.352, 4.565, 19.571], [4.78, 4.289, 14.753], [1.472, 1.062, 22.242], [9.308, 6.312, 23.346], [6.719, 8.334, 20.042], [5.352, 4.561, 23.719], [6.771, 7.844, 15.679], [4.056, 6.31, 23.349], [5.307, 2.811, 21.764], [8.692, 0.416, 17.471], [6.154, 2.913, 17.869], [3.542, 9.334, 19.284], [2.91, 8.062, 23.77], [4.312, 5.867, 15.857], [0.103, 1.063, 23.714], [9.032, 8.911, 16.915], [0.816, 6.392, 17.852], [4.611, 2.329, 15.305], [0.26, 2.882, 19.476], [2.583, 9.812, 21.959], [7.832, 9.813, 21.962], [5.351, 8.062, 23.724], [5.204, 2.819, 19.638], [6.803, 8.805, 13.358], [8.372, 2.763, 14.968], [5.436, 0.276, 12.641], [9.322, 7.83, 19.278], [6.737, 10.27, 17.806], [5.368, 7.984, 18.004], [3.414, 0.354, 14.041], [3.327, 6.883, 19.126], [1.366, 4.576, 20.085], [9.896, 6.135, 11.348], [9.937, 1.354, 16.049], [2.394, 6.717, 13.965], [4.272, 1.101, 18.292], [5.334, 5.321, 13.149], [8.622, 6.216, 15.22], [0.587, 5.072, 13.136], [2.07, 0.941, 16.046]]}, "run_times": ["melt and quench of 2 cells with the learned potential PET-MAD, 64 runs (162 atoms): 2,706 to 5,179 s each on 4 vCPUs (AMD EPYC, Intel Xeon).", "r²SCAN relaxation, 128 runs (162 atoms): 121 to 1,333 s each on 16 vCPUs (AMD EPYC, Intel Xeon).", "HSE06 single point, 4 runs (162 atoms): 609 to 1,243 s each on 16 vCPUs (AMD EPYC, Intel Xeon)."]}